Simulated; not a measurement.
{"formula": "C8H12Cl2N4Zn", "space_group": "P-1", "property": "relaxed structure and formation energy", "method": {"name": "r²SCAN+rVV10", "program": "dft", "known_error": "On molecular and organic crystals with hydrogen in our tests, none with a Hubbard U, it put 14 formation energies 0.1 eV per atom below their measured enthalpies, and made volumes 5% too small, on average. Its competing phases and elements may have used any of our builds. Put on one zero, their energies agreed within 0.13 meV per atom in nine of ten, but about one magnetic run in fifty ended in another state."}, "notes": ["The hull is built from a list of measured and predicted phases of these elements, in the same method. Most of those were relaxed by a learned potential and then loosely by DFT, which in a few left the potential's cell as it was.", "The formation energy leaves out zero-point energy, which matters with so much hydrogen, and in our tests those of compounds rich in N–H bonds lay 0.06 to 0.19 eV per atom below their measured enthalpies.", "The cohesive energy is relative to free atoms, and not to free molecules.", "An organic compound can lie far above the hull and still keep, since its bonds change only over high barriers.", "The groups are judged by their atoms' distances, and leave out bonds to metals.", "A label such as C1 counts that element's sites, in the structure's order.", "The formation energy is relative to hcp Zn, graphite, N₂ molecules, H₂ molecules and Cl₂ molecules.", "Our list of phases has no other structure of this formula, so none was compared.", "In a crystal of molecules, the gap in r²SCAN+rVV10 was typically 35 to 45% narrower than by G₀W₀ in our tests."], "structure": {"cell": {"a": 6.874, "b": 8.867, "c": 9.891, "alpha": 70.19, "beta": 75.08, "gamma": 84.02}, "sites": [["Zn", "2i", 0.1809, 0.3708, 0.1721], ["C", "2i", 0.0609, 0.9234, 0.7014], ["C", "2i", 0.1519, 0.0768, 0.6813], ["C", "2i", 0.1491, 0.8323, 0.5981], ["C", "2i", 0.1663, 0.5934, 0.5543], ["C", "2i", 0.191, 0.0813, 0.0775], ["C", "2i", 0.2904, 0.8944, 0.465], ["C", "2i", 0.3068, 0.6573, 0.421], ["C", "2i", 0.3811, 0.1776, 0.9929], ["N", "2i", 0.0876, 0.1441, 0.1946], ["N", "2i", 0.0859, 0.6817, 0.6401], ["N", "2i", 0.3318, 0.3496, 0.9646], ["N", "2i", 0.3664, 0.8082, 0.3755], ["H", "2i", 0.0522, 0.1458, 0.7446], ["H", "2i", 0.0909, 0.0967, 0.0035], ["H", "2i", 0.1172, 0.4703, 0.593], ["H", "2i", 0.1944, 0.1509, 0.5651], ["H", "2i", 0.2277, 0.9535, 0.1197], ["H", "2i", 0.2363, 0.3873, 0.8956], ["H", "2i", 0.2922, 0.0505, 0.719], ["H", "2i", 0.342, 1.0168, 0.4279], ["H", "2i", 0.3693, 0.5842, 0.3509], ["H", "2i", 0.4462, 0.1501, 0.8906], ["H", "2i", 0.4583, 0.4162, 0.9153], ["H", "2i", 0.4925, 0.1474, 0.0598], ["Cl", "2i", 0.1284, 0.6431, 0.1077], ["Cl", "2i", 0.4313, 0.3123, 0.2975]], "relaxed_in": "r²SCAN+rVV10", "before_relaxation": {"source": "a measured one from the Crystallography Open Database", "space_group": "P-1", "cell": {"a": 7.106, "b": 8.976, "c": 10.225, "alpha": 69.57, "beta": 73.43, "gamma": 83.06}, "sites": [["Zn", "2i", 0.183, 0.375, 0.1767], ["C", "2i", 0.0617, 0.9145, 0.7031], ["C", "2i", 0.1519, 0.0628, 0.6874], ["C", "2i", 0.1524, 0.8264, 0.5984], ["C", "2i", 0.1706, 0.5945, 0.5517], ["C", "2i", 0.1896, 0.0882, 0.0814], ["C", "2i", 0.2916, 0.8893, 0.4693], ["C", "2i", 0.3103, 0.66, 0.4227], ["C", "2i", 0.3719, 0.1838, 0.995], ["N", "2i", 0.0869, 0.1507, 0.1985], ["N", "2i", 0.0878, 0.6794, 0.6377], ["N", "2i", 0.325, 0.3534, 0.9717], ["N", "2i", 0.3705, 0.8072, 0.3791], ["H", "2i", 0.0599, 0.1201, 0.7425], ["H", "2i", 0.1048, 0.0968, 0.0196], ["H", "2i", 0.1344, 0.4897, 0.5783], ["H", "2i", 0.1865, 0.1277, 0.5874], ["H", "2i", 0.2252, 0.977, 0.1213], ["H", "2i", 0.2455, 0.3898, 0.9121], ["H", "2i", 0.2678, 0.0363, 0.7222], ["H", "2i", 0.3318, 0.9926, 0.4442], ["H", "2i", 0.3639, 0.5976, 0.3645], ["H", "2i", 0.4212, 0.1664, 0.9026], ["H", "2i", 0.4355, 0.41, 0.9318], ["H", "2i", 0.4731, 0.1496, 0.0467], ["Cl", "2i", 0.1234, 0.6436, 0.1134], ["Cl", "2i", 0.4212, 0.314, 0.298]]}}, "values": {"formation_energy_eV_per_atom": -0.236, "energy_above_hull_meV_per_atom": 189, "cohesive_energy_eV_per_atom": 4.43, "band_gap_eV": 2.37, "gap_is_direct": false, "least_direct_gap_eV": 2.39, "density_g_per_cm3": 1.82, "volume_Å3_per_atom": 10.15, "magnetic_order": "none", "covalent_groups_of_non_metals_per_formula_unit": {"C8H12N4": 1}, "dimensions_of_bonding": 0, "is_polar": false, "nearest_neighbours_Å": {"N–H": 1.02, "C–H": 1.09, "C–N": 1.28, "Zn–N": 2.1, "Zn–Cl": 2.29}, "neighbours": {"Zn": "3 N (1 at 2.10, 1 at 2.11 and 1 at 2.21 Å) and 2 Cl at 2.29 Å [ZnN₃Cl₂ square pyramid]", "C1 and C3": "1 N at 1.28 to 1.34 Å and 2 C at 1.39 to 1.49 Å", "C2": "3 H (2 at 1.09 and 1 at 1.10 Å) and 1 C at 1.49 Å", "C4, C6 and C7": "1 H at 1.09 Å, 1 N at 1.32 to 1.33 Å and 1 C at 1.39 Å (N–C–C 121 to 122°)", "C5 and C8": "2 H at 1.09 to 1.10 Å (108 to 109° apart), 1 N at 1.44 to 1.47 Å and 1 C at 1.52 Å (N–C–C 108 to 109°)", "N1": "2 C at 1.28 and 1.44 Å (124° apart) and 1 Zn at 2.10 Å", "N2": "2 C at 1.32 and 1.34 Å (118° apart) and 1 Zn at 2.21 Å", "N3": "2 H at 1.02 Å (108° apart), 1 C at 1.47 Å and 1 Zn at 2.11 Å (C–N–Zn 106°)", "N4": "2 C at 1.33 Å (117° apart)", "H1, H2, H3, H4, H5, H7, H8, H9, H10 and H12": "1 C at 1.09 to 1.10 Å", "H6 and H11": "1 N at 1.02 Å, facing 1 Cl at 2.56 to 2.63 Å (N–H···Cl 138 to 141°)", "Cl1 and Cl2": "1 Zn at 2.29 Å"}, "lowest_mixture_of_other_formulas": [{"formula": "Zn2(NH3)2(NH2)3Cl", "space_group": "P2_12_12", "share_of_atoms": 0.37, "formation_energy_eV_per_atom": -0.512, "structure_is_from": "OQMD"}, {"formula": "NH4Cl", "space_group": "P-43m", "share_of_atoms": 0.333, "formation_energy_eV_per_atom": -0.706, "structure_is_from": "the Materials Project"}, {"formula": "C", "share_of_atoms": 0.296}], "energy_above_that_mixture_meV_per_atom": 189}, "measured": ["Measured at an unlisted temperature: a = 7.106 Å, b = 8.976 Å, c = 10.225 Å, α = 69.57°, β = 73.43° and γ = 83.06° (Liu et al., Acta Crystallographica E, 2011; COD 2232154). The relaxed volume is 6.4% smaller. In the measured cell, the relaxed fractional coordinates put every atom but H within 0.12 Å of its measured place, and every H within 0.25 Å. A measured place of H is often rough, above all where it was found with X-rays, which hardly see H and put it too near the atom that it is bonded to."], "notes_on_the_results": {"notes": ["DFT reaches this structure both by itself and after a learned potential has taken the relaxation's first steps. No distortion of lower symmetry was looked for, except any that an order of spins or orbitals brings, so the crystal may be unstable against one.", "Its volume ends 6% smaller than in the measured structure from which it began. The calculation leaves out thermal and zero-point expansion.", "The strongest bonds, judged by their lengths, form separate ZnC₈N₄H₁₂Cl₂ groups, and the shortest contact between those is H–H at 2.25 Å. Between atoms other than H it is C–C at 3.25 Å.", "No moments survive from a start with parallel spins.", "The band gap is indirect, from a point near k = (0.24, 0.07, −0.26) to Γ. The least direct gap lies at the zone-boundary point k = (0, 0, 0.5). Here k is in the reciprocal axes of the conventional cell."]}, "run_times": {"relaxation_and_ground_state": ["The learned potential PET-MAD, first guess at the structure, which DFT may not use (54 atoms): 26 s on 4 vCPUs (AMD EPYC).", "r²SCAN+rVV10 single point, 2 runs (54 atoms, 18 k-points, spin-polarised): 13 to 17 s each on 16 vCPUs (Intel Xeon).", "r²SCAN+rVV10 relaxation, 4 runs (54 atoms): from 11 s (12 k-points, 10 steps) to 24 s (80 k-points, 2 steps) on 16 vCPUs, summing to 75 s.", "r²SCAN+rVV10 single point with band energies, 2 runs (54 atoms, 24 k-points): 10 s (bands at 30 k-points) and 34 s (bands at 84 k-points) on 16 vCPUs.", "Together these used 41 vCPU-minutes."]}}